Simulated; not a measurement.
{"series": "the reactions of one O vacancy (at O113, a vacancy of O) in a stack of amorphous HfO₂ on amorphous InGaZnO₄, by the reagent", "what_changes": "the reagent", "about": "These values are gathered from the members' own records, and the series may have further members that aren't given here. A pair of members is compared in the methods that have both. The methods disagree on it if two put it in opposite orders, each by more than any stated margin, and it's otherwise too close to tell if one is within that margin. Signs are counted likewise. A percentage is null where the mean size is within the margin. Agreement between methods doesn't show that they're right.", "quantities": [{"quantity": "the barrier from the start, in eV", "methods_and_checks": ["Plane-wave PAW DFT, with waves that fade out about a cutoff of 510 eV and end at 561, the one k-point (¼, ¼, ¼) and 0.01 eV of Gaussian smearing. A learned potential proposed each route, and r²SCAN and HSE06 each relaxed its ends and its elastic band, unless a member's note says otherwise. The other hybrids are single points on HSE06's path, and the other functionals on r²SCAN's. Each member has its own lowest route, so the partner atoms can differ, as well as what the series changes. A route has a start and an end. Each is this route's own local minimum, with the reactants or the products side by side, and their lowest form can lie well under it. Against 10 measured activation energies of H₂'s reaction with dangling bonds and of the H's loss, with zero-point terms, HSE06 was 0.35 eV off on average (16% of their size). That missed our marks, but beat predicting no change between like cases. The others' mean misses were: HISS 0.36 eV (17%), r²SCAN 0.39 eV (18%). At the Si and Ge of a channel, its barriers counted from H₂ in the gas were on average 0.33 eV too low (21%), and its energies to free an H atom 0.48 eV too high (18%). Some of the measured barriers count from H₂ dissolved in the oxide, which could move that first error by 0.1 eV (6%) either way. Those are all in Si, SiGe, SiC or SiO₂, and no other material's, passivant's or step's energy was checked."], "members": [{"member": "H that leaves", "note": "The step is H in the O vacancy → the vacancy + H on a nearby anion, in a cell of charge +1. In HSE06 and r²SCAN the program warned that an end may lie above its minimum, which would make the barrier from it too low. In HSE06 and r²SCAN an atom over 5 Å away moves by over 0.4 Å between the ends, so the energies may include a change in the stack itself. In HSE06 the path passes a well of at least 0.43 eV, so it is more than one step, and only one of its tops was climbed. In HSE06 the path dips at least 0.24 eV under its start on that side of the top, so the barrier from that dip is higher. In r²SCAN the path passes a well of at least 0.76 eV, so it is more than one step, and only one of its tops was climbed. In r²SCAN the path dips at least 0.61 eV under its start on that side of the top, so the barrier from that dip is higher.", "HSE06": 1.26, "HISS": 1.45, "r²SCAN": 1.27}, {"member": "a proton that strips its H", "note": "The step is H in the O vacancy + H on a nearby anion → the vacancy + H₂, in a cell of charge +2. In HSE06 and r²SCAN an atom over 5 Å away moves by over 0.4 Å between the ends, so the energies may include a change in the stack itself. In r²SCAN another route's end, with the products placed otherwise, lies 0.70 eV under this one's, so the barrier from there is that much higher. The two paths differ in whether Hf178–H261 changes, so some of the functionals' spread may come from that.", "HSE06": 1.43, "HISS": 1.69, "r²SCAN": 1.17}], "agreement": {"margin": 0.05, "all methods": {"on_each_member's_sign": {"agree": 2, "disagree": 0}, "on_each_pair's_order": {"agree": 0, "disagree": 1}}, "HISS against HSE06": {"on_each_member's_sign": {"agree": 2, "disagree": 0}, "on_each_pair's_order": {"agree": 1, "disagree": 0}, "mean_difference": 0.225, "mean_absolute_difference_as_percent_of_the_mean_size": 16.7, "mean_absolute_difference_in_changes_between_members_as_percent_of_their_mean_size": 41.2}, "r²SCAN against HSE06": {"on_each_member's_sign": {"agree": 2, "disagree": 0}, "on_each_pair's_order": {"agree": 0, "disagree": 1}, "mean_difference": -0.125, "mean_absolute_difference_as_percent_of_the_mean_size": 10.0, "mean_absolute_difference_in_changes_between_members_as_percent_of_their_mean_size": 158.8}}}, {"quantity": "the reverse barrier, in eV", "methods_and_checks": [{"for": ["H that leaves", "a proton that strips its H"], "about": "Plane-wave PAW DFT, with waves that fade out about a cutoff of 510 eV and end at 561, the one k-point (¼, ¼, ¼) and 0.01 eV of Gaussian smearing. A learned potential proposed each route, and r²SCAN and HSE06 each relaxed its ends and its elastic band, unless a member's note says otherwise. The other hybrids are single points on HSE06's path, and the other functionals on r²SCAN's. Each member has its own lowest route, so the partner atoms can differ, as well as what the series changes. A route has a start and an end. Each is this route's own local minimum, with the reactants or the products side by side, and their lowest form can lie well under it. Against 10 measured activation energies of H₂'s reaction with dangling bonds and of the H's loss, with zero-point terms, HSE06 was 0.35 eV off on average (16% of their size). That missed our marks, but beat predicting no change between like cases. The others' mean misses were: HISS 0.36 eV (17%), r²SCAN 0.39 eV (18%). At the Si and Ge of a channel, its barriers counted from H₂ in the gas were on average 0.33 eV too low (21%), and its energies to free an H atom 0.48 eV too high (18%). Some of the measured barriers count from H₂ dissolved in the oxide, which could move that first error by 0.1 eV (6%) either way. Those are all in Si, SiGe, SiC or SiO₂, and no other material's, passivant's or step's energy was checked."}, {"for": ["H₂"], "about": "Plane-wave PAW DFT, with waves that fade out about a cutoff of 510 eV and end at 561, the one k-point (¼, ¼, ¼) and 0.01 eV of Gaussian smearing. A learned potential proposed each route, and r²SCAN and HSE06 each relaxed its ends and its elastic band, unless a member's note says otherwise. The other hybrids are single points on HSE06's path, and the other functionals on r²SCAN's. Each member has its own lowest route, so the partner atoms can differ, as well as what the series changes. A route has a start and an end. Each is this route's own local minimum, with the reactants or the products side by side, and their lowest form can lie well under it. A site alone was relaxed once from the clean stack's structure, with no search for lower forms. Against 10 measured activation energies of H₂'s reaction with dangling bonds and of the H's loss, with zero-point terms, HSE06 was 0.35 eV off on average (16% of their size). That missed our marks, but beat predicting no change between like cases. The others' mean misses were: HISS 0.36 eV (17%), r²SCAN 0.39 eV (18%). At the Si and Ge of a channel, its barriers counted from H₂ in the gas were on average 0.33 eV too low (21%), and its energies to free an H atom 0.48 eV too high (18%). Some of the measured barriers count from H₂ dissolved in the oxide, which could move that first error by 0.1 eV (6%) either way. Those are all in Si, SiGe, SiC or SiO₂, and no other material's, passivant's or step's energy was checked."}], "members": [{"member": "H that leaves", "note": "The step is H in the O vacancy → the vacancy + H on a nearby anion, in a cell of charge +1. In HSE06 and r²SCAN the program warned that an end may lie above its minimum, which would make the barrier from it too low. In HSE06 and r²SCAN an atom over 5 Å away moves by over 0.4 Å between the ends, so the energies may include a change in the stack itself. In HSE06 the path passes a well of at least 0.43 eV, so it is more than one step, and only one of its tops was climbed. In HSE06 the path dips at least 0.24 eV under its start on that side of the top, so the barrier from that dip is higher. In r²SCAN the path passes a well of at least 0.76 eV, so it is more than one step, and only one of its tops was climbed. In r²SCAN the path dips at least 0.61 eV under its start on that side of the top, so the barrier from that dip is higher.", "HSE06": 1.38, "HISS": 1.46, "r²SCAN": 1.24}, {"member": "H₂", "note": "The step is the O vacancy + H₂ → 2 H on its cations. In HSE06 the program warned that an end may lie above its minimum, which would make the barrier from it too low. In HSE06 an atom over 5 Å away moves by over 0.4 Å between the ends, so the energies may include a change in the stack itself. The two paths differ in whether Zn41–O251 and Hf161–O213 change, so some of the functionals' spread may come from that.", "HSE06": 1.3, "HISS": 1.6, "r²SCAN": 1.19, "r²SCAN+rVV10": 1.17, "RPBE": 0.92}, {"member": "a proton that strips its H", "note": "The step is H in the O vacancy + H on a nearby anion → the vacancy + H₂, in a cell of charge +2. In HSE06 and r²SCAN an atom over 5 Å away moves by over 0.4 Å between the ends, so the energies may include a change in the stack itself. In r²SCAN another route's end, with the products placed otherwise, lies 0.70 eV under this one's, so the barrier from there is that much higher. The two paths differ in whether Hf178–H261 changes, so some of the functionals' spread may come from that.", "HSE06": 0.65, "HISS": 0.7, "r²SCAN": 0.63}], "agreement": {"margin": 0.05, "all methods": {"on_each_member's_sign": {"agree": 3, "disagree": 0}, "on_each_pair's_order": {"agree": 2, "disagree": 1}}, "HISS against HSE06": {"on_each_member's_sign": {"agree": 3, "disagree": 0}, "on_each_pair's_order": {"agree": 2, "disagree": 1}, "mean_difference": 0.143, "mean_absolute_difference_as_percent_of_the_mean_size": 12.9, "mean_absolute_difference_in_changes_between_members_as_percent_of_their_mean_size": 34.2}, "r²SCAN against HSE06": {"on_each_member's_sign": {"agree": 3, "disagree": 0}, "on_each_pair's_order": {"agree": 2, "disagree": 0, "too_close_to_tell": 1}, "mean_difference": -0.09, "mean_absolute_difference_as_percent_of_the_mean_size": 8.1, "mean_absolute_difference_in_changes_between_members_as_percent_of_their_mean_size": 16.4}}}, {"quantity": "the reaction energy, in eV", "methods_and_checks": ["Plane-wave PAW DFT, with waves that fade out about a cutoff of 510 eV and end at 561, the one k-point (¼, ¼, ¼) and 0.01 eV of Gaussian smearing. A learned potential proposed each route, and r²SCAN and HSE06 each relaxed its ends and its elastic band, unless a member's note says otherwise. The other hybrids are single points on HSE06's path, and the other functionals on r²SCAN's. Each member has its own lowest route, so the partner atoms can differ, as well as what the series changes. A route has a start and an end. Each is this route's own local minimum, with the reactants or the products side by side, and their lowest form can lie well under it. Against 10 measured activation energies of H₂'s reaction with dangling bonds and of the H's loss, with zero-point terms, HSE06 was 0.35 eV off on average (16% of their size). That missed our marks, but beat predicting no change between like cases. The others' mean misses were: HISS 0.36 eV (17%), r²SCAN 0.39 eV (18%). At the Si and Ge of a channel, its barriers counted from H₂ in the gas were on average 0.33 eV too low (21%), and its energies to free an H atom 0.48 eV too high (18%). Some of the measured barriers count from H₂ dissolved in the oxide, which could move that first error by 0.1 eV (6%) either way. Those are all in Si, SiGe, SiC or SiO₂, and no other material's, passivant's or step's energy was checked."], "members": [{"member": "H that leaves", "note": "The step is H in the O vacancy → the vacancy + H on a nearby anion, in a cell of charge +1. In HSE06 and r²SCAN the program warned that an end may lie above its minimum, which would make the barrier from it too low. In HSE06 and r²SCAN an atom over 5 Å away moves by over 0.4 Å between the ends, so the energies may include a change in the stack itself. In HSE06 the path passes a well of at least 0.43 eV, so it is more than one step, and only one of its tops was climbed. In HSE06 the path dips at least 0.24 eV under its start on that side of the top, so the barrier from that dip is higher. In r²SCAN the path passes a well of at least 0.76 eV, so it is more than one step, and only one of its tops was climbed. In r²SCAN the path dips at least 0.61 eV under its start on that side of the top, so the barrier from that dip is higher.", "HSE06": -0.12, "HISS": 0.0, "r²SCAN": 0.03}, {"member": "a proton that strips its H", "note": "The step is H in the O vacancy + H on a nearby anion → the vacancy + H₂, in a cell of charge +2. In HSE06 and r²SCAN an atom over 5 Å away moves by over 0.4 Å between the ends, so the energies may include a change in the stack itself. In r²SCAN another route's end, with the products placed otherwise, lies 0.70 eV under this one's, so the barrier from there is that much higher. The two paths differ in whether Hf178–H261 changes, so some of the functionals' spread may come from that.", "HSE06": 0.78, "HISS": 0.99, "r²SCAN": 0.54}], "agreement": {"margin": 0.05, "all methods": {"on_each_member's_sign": {"agree": 1, "disagree": 0, "too_close_to_tell": 1}, "on_each_pair's_order": {"agree": 1, "disagree": 0}}, "HISS against HSE06": {"on_each_member's_sign": {"agree": 1, "disagree": 0, "too_close_to_tell": 1}, "on_each_pair's_order": {"agree": 1, "disagree": 0}, "mean_difference": 0.165, "mean_absolute_difference_as_percent_of_the_mean_size": 36.7, "mean_absolute_difference_in_changes_between_members_as_percent_of_their_mean_size": 10.0}, "r²SCAN against HSE06": {"on_each_member's_sign": {"agree": 1, "disagree": 0, "too_close_to_tell": 1}, "on_each_pair's_order": {"agree": 1, "disagree": 0}, "mean_difference": -0.045, "mean_absolute_difference_as_percent_of_the_mean_size": 43.3, "mean_absolute_difference_in_changes_between_members_as_percent_of_their_mean_size": 43.3}}}]}